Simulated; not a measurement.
{"formula": "Na4SnS4", "space_group": "P-42_1c", "property": "band gap", "method": {"name": "HSE06, without phonons or spin–orbit coupling, but for the values that name the coupling", "program": "dft", "known_error": "In our tests on 150 semiconductors to which it gave 1 to 4 eV, HSE06 missed the measured gap by 0.3 eV on average, and was up to about 1 eV too narrow in ionic ones."}, "notes": ["The change that spin–orbit coupling makes to the gap is from HSE06 made self-consistent with it."], "structure": {"cell": {"a": 7.827, "c": 6.965}, "sites": [["Na", "8e", 0.0925, 0.303, 0.4702], ["Sn", "2a", 0, 0, 0], ["S", "8e", 0.0943, 0.7605, 0.8107]], "relaxed_in": "r²SCAN", "starting_structure": "a calculated one from the Materials Project"}, "values": {"band_gap_eV": 3.2, "gap_type": "direct", "valence_top_at": "Γ", "conduction_bottom_at": "Γ", "least_direct_gap_eV": 3.2, "band_gap_with_spin_orbit_eV": 3.19, "least_direct_gap_with_spin_orbit_eV": 3.19}, "measured": ["Measured on Na4SnS4 (tetragonal, second modification): band gap 3.25 eV."], "ground_state": {"method": "r²SCAN", "program": "dft", "energy_above_hull_meV_per_atom": 0, "band_gap_eV": 2.64, "band_gap_with_spin_orbit_eV": 2.64, "magnetic_order": "none"}, "run_times": {"this_property": ["HSE06 single point with band energies (18 atoms, 36 k-points, bands at 3 k-points): 42 s on 16 vCPUs (Intel Xeon).", "HSE06 single point (18 atoms, 3×3×3 k-mesh): 27 s on 16 vCPUs (Intel Xeon).", "HSE06+SOC single point (18 atoms, 3×3×3 k-mesh): 2.0 min on 16 vCPUs (Intel Xeon).", "Together these used 51 vCPU-minutes."]}}